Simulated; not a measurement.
{"formula": "Rb3Y2PaTe6", "space_group": "C2/m", "property": "band gap", "method": {"name": "HSE06, without phonons or spin–orbit coupling", "program": "dft", "known_error": "In our tests HSE06 left no gap in two magnets that are measured to have one of about 1 eV or more."}, "notes": ["The calculation keeps the crystal's symmetry, so it could miss a gap that needs orbitals or charges to order, or atoms to pair.", "The remaining notes are on the crystal's structure and ground state.", "Few compounds of Pa have been made, so a missing competing phase is likelier than usual.", "A partly filled 5f shell has several states in r²SCAN, and a calculation can end in one that is up to 0.1 eV per atom above the lowest, with another gap and another ranking of the magnetic orders. In our tests, r²SCAN's volumes for metals with moments on uranium, plutonium or americium ran from 6% too small to 15% too large.", "The ground state's moments on protactinium are the spins alone, without the orbital moments that spin–orbit coupling brings. The real moments on protactinium, and their order, may be quite different, and in many such metals they vanish.", "DFT can miss strong correlation in the 5f bands of protactinium, so the real states at the Fermi level may be quite different.", "r²SCAN+rVV10 can give a metal moments that are too large, or that the real one lacks, and can choose the wrong order."], "structure": {"cell": {"a": 7.806, "b": 13.513, "c": 8.85, "beta": 107.11}, "sites": [["Rb", "2a", 0, 0, 0], ["Rb", "4g", 0, 0.3348, 0], ["Y", "4h", 0, 0.1678, 0.5], ["Pa", "2d", 0, 0.5, 0.5], ["Te", "4i", 0.2299, 0, 0.7038], ["Te", "8j", 0.2373, 0.3315, 0.705]], "relaxed_in": "r²SCAN+rVV10", "starting_structure": "a calculated one from the Alexandria database"}, "values": {"band_gap_eV": 0.0}, "ground_state": {"method": "r²SCAN+rVV10", "program": "dft", "energy_above_hull_meV_per_atom": 20, "band_gap_eV": 0.0, "band_gap_with_spin_orbit_eV": 0.0, "magnetic_order": "antiferromagnetic"}, "run_times": {"this_property": ["HSE06 single point with band energies, 2 runs (24 atoms, 12 k-points, bands at 11 k-points, spin-polarised): 19 to 31 min each on 32 vCPUs (Intel Xeon).", "PBEsol+U single point, 3 runs (24 atoms, 4 k-points, spin-polarised): 22 s to 5.9 min each on 4 vCPUs (Intel Xeon), summing to 7.3 min.", "PBEsol+U search for the lowest filling of the orbitals (24 atoms, 4 k-points, spin-polarised, light settings): 9.3 min on 4 vCPUs (Intel Xeon).", "Together these used 28 vCPU-hours."]}}